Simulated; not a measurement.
{"formula": "Fe2GeO4", "space_group": "Fd-3m", "property": "relaxed structure and ground state", "method": {"name": "B3LYP", "program": "dft", "in_general": "The crystal is relaxed with density functional theory in a plane-wave PAW code, using B3LYP, a hybrid functional that was fitted to molecules, with a fifth of exact exchange, with spin. DFT starts from a learned potential's guess (PET-MAD or PET-OMat) where that lies near the starting structure, and from the starting structure too where the guess goes far. A few collinear magnetic orders are tried wherever a moment survives, and the relaxation keeps the starting symmetry unless such an order lowers it. All this is at 0 K, for perfectly ordered crystals, without zero-point energy, spin–orbit coupling, a Hubbard U or long-range dispersion forces. Here r²SCAN relaxes each crystal first and searches its magnetic orders. B3LYP then relaxes it again on a coarser k-mesh, and its energy is corrected to the usual mesh by the change that r²SCAN shows between the two. In HSE06, where we tested it, that leaves an error of about 2 meV per atom in an insulator, and up to 20 in a metal. Where both functionals give a crystal no moments and a gap of over 0.15 eV, and r²SCAN shows that the coarser mesh displaces its structure, that is corrected in the same way."}, "values": {"volume_Å3_per_atom": 10.94, "density_g_per_cm3": 5.38, "formation_energy_eV_per_atom": -1.708, "band_gap_eV": 2.45, "least_direct_gap_eV": 2.45, "magnetic_order": "antiferromagnetic", "net_spin_moment_μB_per_formula_unit": 0.0, "largest_atomic_spin_moment_μB": 3.48}, "structure": {"origin_choice": 2, "cell": {"a": 8.494}, "sites": [["Fe", "16c", 0, 0, 0], ["Ge", "8b", 0.375, 0.375, 0.375], ["O", "32e", 0.2534, 0.2534, 0.2534]], "relaxed_in": "B3LYP", "starting_structure": "a measured one from the Crystallography Open Database", "before_relaxation": {"space_group": "Fd-3m", "origin_choice": 2, "cell": {"a": 8.413}, "sites": [["Fe", "16c", 0, 0, 0], ["Ge", "8b", 0.375, 0.375, 0.375], ["O", "32e", 0.2534, 0.2534, 0.2534]]}}, "measured": ["Measured at an unlisted temperature: a = 8.413 Å (Welch et al., Mineralogical Magazine, 2001; COD 9009520). The relaxed volume is 2.9% larger. In the measured cell, the relaxed fractional coordinates put every atom within 0.01 Å of its measured place."], "notes_on_the_results": {"notes": ["Relaxed Fe₂GeO₄: space group Fd-3m, 14 atoms in the primitive cell, 10.94 Å³ per atom, 5.38 g/cm³", "Neighbours: Fe has 6 O at 2.15 Å [FeO₆ octahedron]. Ge has 4 O at 1.79 Å [GeO₄ tetrahedron]. O has 1 Ge at 1.79 Å and 3 Fe at 2.15 Å. The shortest Fe–Fe distance is 3.00 Å, Fe–Ge 3.52 Å and Ge–Ge 3.68 Å.", "Formation energy: −1.708 eV per atom, from ferromagnetic bcc Fe (space group Im-3m), Ge (space group Fd-3m) and O₂ molecules.", "Magnetism: antiferromagnetic, with no net moment. Spins are opposed in 2/3 of the Fe–Fe pairs at 3.00 Å. The moments within atomic spheres, whose radii are about 0.4 of each atom's shortest bond and so grow with it, are Fe ±3.48, O ±0.03 μB. r²SCAN's lowest order has no gap, so the orders were also searched in r²SCAN with a U, and its best with opposed spins was then relaxed in B3LYP, as were parallel spins. In B3LYP it lies 6.0 meV per Fe below them. In r²SCAN itself, the best order with opposed spins lies 5.4 meV per Fe above parallel spins.", "r²SCAN had relaxed the crystal to 10.52 Å³ per atom.", "Band gap (B3LYP): 2.45 eV, direct. That is in the zone of the magnetic cell, which is twice as large as the crystal's primitive cell and folds its bands. On this structure r²SCAN's gap is 0.44 eV, and direct."]}, "run_times": {"this_calculation": ["r²SCAN single point, 11 runs (spin-polarised): from 11 s (14 atoms, 5×5×5 k-mesh, light settings) to 93 s (28 atoms, 64 k-points) on 4 vCPUs, summing to 8.4 min.", "r²SCAN single point, 5 runs (spin-polarised): from 11 s (14 atoms, 864 k-points) to 3.6 min (28 atoms, 256 k-points) on 16 vCPUs, summing to 7.1 min.", "r²SCAN relaxation, 2 runs (spin-polarised): 20 s (14 atoms, 7×7×7 k-mesh, 4 steps) and 81 s (28 atoms, 64 k-points, 5 steps) on 16 vCPUs (AMD EPYC).", "r²SCAN single point, 3 runs: from 5 s (14 atoms, 5×5×5 k-mesh, light settings) to 41 s (28 atoms, 64 k-points, spin-polarised) on 4 vCPUs, summing to 67 s.", "r²SCAN single point (28 atoms, 256 k-points, spin-polarised): 39 s on 16 vCPUs (AMD EPYC).", "r²SCAN relaxation (28 atoms, 338 k-points, spin-polarised, 7 steps): 71 s on 16 vCPUs (AMD EPYC).", "r²SCAN+U single point, 13 runs: from 4 s (14 atoms, 4×4×4 k-mesh, light settings) to 62 s (28 atoms, 32 k-points, spin-polarised, light settings) on 4 vCPUs (Intel Xeon), summing to 6.5 min.", "r²SCAN+U single point (28 atoms, 216 k-points, spin-polarised): 7.6 min on 16 vCPUs (Intel Xeon).", "r²SCAN+U search for the lowest filling of the orbitals, 2 runs (spin-polarised, light settings): 2.2 min (28 atoms, 8 k-points) and 7.5 min (14 atoms, 16 k-points) on 4 vCPUs (Intel Xeon).", "B3LYP single point, 3 runs (28 atoms, 64 k-points, spin-polarised): 1.9 to 2.4 min each on 32 vCPUs, summing to 6.4 min.", "B3LYP single point (28 atoms, 32 k-points, spin-polarised): 46 s on 16 vCPUs (AMD EPYC).", "PBEsol+U single point, 6 runs (28 atoms, spin-polarised): from 9 s (8 k-points) to 34 s (16 k-points) on 4 vCPUs (Intel Xeon), summing to 1.9 min.", "PBEsol+U search for the lowest filling of the orbitals, 3 runs (28 atoms, spin-polarised, light settings): from 50 s (8 k-points) to 7.1 min (16 k-points) on 4 vCPUs (Intel Xeon), summing to 15 min.", "B3LYP single point, 3 runs (28 atoms, 64 k-points, spin-polarised): 4.4 to 7.6 min each on 32 vCPUs, summing to 17 min.", "B3LYP relaxation, 3 runs (28 atoms, 64 k-points, spin-polarised): from 4.9 min to 6.4 min (both of those: 5 steps) on 32 vCPUs, summing to 17 min.", "r²SCAN single point with band energies, 2 runs (28 atoms, 256 k-points, spin-polarised): 68 s (bands at 3 k-points) and 3.1 min (bands at 66 k-points) on 16 vCPUs.", "B3LYP single point with band energies (28 atoms, 32 k-points, bands at 3 k-points, spin-polarised): 2.6 min on 16 vCPUs (AMD EPYC).", "Together these used 31 vCPU-hours."]}}